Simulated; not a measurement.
{"formula": "SrLa2O4", "space_group": "Cmcm", "property": "electric field gradients and quadrupole couplings", "method": {"name": "r²SCAN", "program": "dft", "known_error": "In our tests on 74 crystals, 83 quadrupole couplings of various elements lay typically 10% from the measured ones, and within 25% four times in five, though small ones can be far off."}, "notes": ["The gradients are for atoms at rest. Vzz is the tensor's principal value of largest size. A coupling is the size of eQVzz/h, for the isotope's tabulated quadrupole moment Q (Stone, IAEA, INDC(NDS)-0833, 2021). A site's number counts its element's sites in the structure's order.", "The remaining notes are on the crystal's structure and ground state.", "The gap in r²SCAN is typically 20 to 30% too narrow, by our tests."], "caution": "Some of these results are doubtful; see the notes after them.", "structure": {"cell": {"a": 3.558, "b": 11.897, "c": 11.508}, "sites": [["Sr", "4c", 0, 0.113, 0.25], ["La", "8f", 0, 0.3682, 0.075], ["O", "4a", 0, 0, 0], ["O", "4c", 0, 0.4705, 0.25], ["O", "8f", 0, 0.2667, 0.6112]], "relaxed_in": "r²SCAN", "starting_structure": "a calculated one from the Materials Project"}, "values": {"sites": {"Sr": {"Vzz_1e21_V_per_m2": 7.06, "asymmetry": 0.86, "isotope": "87Sr", "quadrupole_coupling_size_MHz": 52.0, "highest_NQR_line_MHz": 8.13}, "La": {"Vzz_1e21_V_per_m2": -13.8, "asymmetry": 0.75, "Vzz_axis": "at 20° to its shortest bond (to O)", "isotope": "139La", "quadrupole_coupling_size_MHz": 68.8, "highest_NQR_line_MHz": 13.9}, "O1": {"Vzz_1e21_V_per_m2": 2.37, "asymmetry": 0.28, "isotope": "17O", "quadrupole_coupling_size_MHz": 1.47, "highest_NQR_line_MHz": 0.433}, "O2": {"Vzz_1e21_V_per_m2": -1.56, "asymmetry": 0.35, "isotope": "17O", "quadrupole_coupling_size_MHz": 0.965, "highest_NQR_line_MHz": 0.283}, "O3": {"Vzz_1e21_V_per_m2": -1.36, "asymmetry": 0.77, "isotope": "17O", "quadrupole_coupling_size_MHz": 0.844, "highest_NQR_line_MHz": 0.232}}}, "ground_state": {"method": "r²SCAN", "program": "dft", "energy_above_hull_meV_per_atom": 78, "magnetic_order": "none"}, "notes_on_the_results": {"notes": ["Where the asymmetry is near 1, Vzz's sign and axis say little.", "The remaining notes are on the crystal's structure and ground state.", "Another structure of this formula, one from the Materials Project in space group Pnma, lies 35 meV per atom below the crystal."]}, "run_times": {"this_property": ["r²SCAN single point with electric field gradients (14 atoms, 192 k-points): 20 s on 4 vCPUs (AMD EPYC)."]}}